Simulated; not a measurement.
{"formula": "C15H14Br2O4", "space_group": "P-1", "property": "electric field gradients and quadrupole couplings", "method": {"name": "r²SCAN+rVV10", "program": "dft", "known_error": "In our tests on 74 crystals, 83 quadrupole couplings of various elements lay typically 10% from the measured ones, and within 25% four times in five, though small ones can be far off."}, "notes": ["The gradients are for atoms at rest. Vzz is the tensor's principal value of largest size. A coupling is the size of eQVzz/h, for the isotope's tabulated quadrupole moment Q (Stone, IAEA, INDC(NDS)-0833, 2021). A site's number counts its element's sites in the structure's order.", "Our tests had no ²H. Where water or a CH₃, NH₃ or NH₄ group turns, a measured coupling is an average, and can be far smaller.", "The remaining notes are on the crystal's structure and ground state.", "In a crystal of molecules, the gap in r²SCAN+rVV10 was typically 35 to 45% narrower than by G₀W₀ in our tests."], "caution": "Some of these results are doubtful; see the notes after them.", "structure": {"cell": {"a": 6.926, "b": 8.424, "c": 13.099, "alpha": 104.62, "beta": 92.72, "gamma": 104.07}, "sites": [["C", "2i", 0.0725, 0.283, 0.0856], ["C", "2i", 0.2027, 0.8142, 0.1829], ["C", "2i", 0.2368, 0.6448, 0.6097], ["C", "2i", 0.2428, 0.3653, 0.4893], ["C", "2i", 0.2475, 0.5383, 0.5084], ["C", "2i", 0.2519, 0.8118, 0.6221], ["C", "2i", 0.2618, 0.2717, 0.3898], ["C", "2i", 0.2706, 0.6114, 0.4235], ["C", "2i", 0.2735, 0.8883, 0.5348], ["C", "2i", 0.2882, 0.3492, 0.3064], ["C", "2i", 0.2926, 0.5203, 0.3218], ["C", "2i", 0.2954, 0.3095, 0.1186], ["C", "2i", 0.3333, 0.6099, 0.2369], ["C", "2i", 0.3818, 0.1954, 0.0347], ["C", "2i", 0.4012, 0.4988, 0.1413], ["H", "2i", -0.0002, 0.1468, 0.0623], ["H", "2i", -0.0002, 0.3447, 0.15], ["H", "2i", 0.0605, 0.8409, 0.1655], ["H", "2i", 0.0531, 0.3346, 0.0184], ["H", "2i", 0.2202, 0.5911, 0.6768], ["H", "2i", 0.2253, 0.3056, 0.5537], ["H", "2i", 0.2886, 0.8147, 0.1146], ["H", "2i", 0.2889, 0.9132, 0.2519], ["H", "2i", 0.2586, 0.1389, 0.3754], ["H", "2i", 0.2957, 0.0636, 0.0218], ["H", "2i", 0.3709, 0.2298, 0.96], ["H", "2i", 0.376, 0.5407, 0.0707], ["H", "2i", 0.4521, 0.7277, 0.2696], ["H", "2i", 0.4623, 0.7943, 0.9406], ["O", "2i", 0.1571, 0.653, 0.2045], ["O", "2i", 0.2766, 0.7777, 0.4371], ["O", "2i", 0.287, 0.035, 0.5377], ["O", "2i", 0.3165, 0.2509, 0.2125], ["Br", "2i", 0.2435, 0.9587, 0.7556], ["Br", "2i", 0.3033, 0.4568, 0.8339]], "relaxed_in": "r²SCAN+rVV10", "starting_structure": "a measured one from the Crystallography Open Database"}, "values": {"sites": {"C1": {"Vzz_1e21_V_per_m2": 1.06, "asymmetry": 0.32}, "C2": {"Vzz_1e21_V_per_m2": 4.04, "asymmetry": 0.14}, "C3": {"Vzz_1e21_V_per_m2": 3.68, "asymmetry": 0.14}, "C4": {"Vzz_1e21_V_per_m2": 3.22, "asymmetry": 0.23}, "C5": {"Vzz_1e21_V_per_m2": 1.53, "asymmetry": 0.43}, "C6": {"Vzz_1e21_V_per_m2": 3.15, "asymmetry": 0.57}, "C7": {"Vzz_1e21_V_per_m2": 2.15, "asymmetry": 0.44}, "C8": {"Vzz_1e21_V_per_m2": -3.7, "asymmetry": 0.35}, "C9": {"Vzz_1e21_V_per_m2": -3.49, "asymmetry": 0.23}, "C10": {"Vzz_1e21_V_per_m2": -3.54, "asymmetry": 0.06}, "C11": {"Vzz_1e21_V_per_m2": 0.94, "asymmetry": 0.44}, "C12": {"Vzz_1e21_V_per_m2": 4.02, "asymmetry": 0.24}, "C13": {"Vzz_1e21_V_per_m2": 3.28, "asymmetry": 0.53}, "C14": {"Vzz_1e21_V_per_m2": 0.86, "asymmetry": 0.4}, "C15": {"Vzz_1e21_V_per_m2": 4.37, "asymmetry": 0.08}, "H1": {"Vzz_1e21_V_per_m2": 2.83, "asymmetry": 0.04, "isotope": "2H", "quadrupole_coupling_size_MHz": 0.196, "highest_NQR_line_MHz": 0.149}, "H2": {"Vzz_1e21_V_per_m2": 2.81, "asymmetry": 0.05, "isotope": "2H", "quadrupole_coupling_size_MHz": 0.194, "highest_NQR_line_MHz": 0.148}, "H3": {"Vzz_1e21_V_per_m2": 2.79, "asymmetry": 0.08, "isotope": "2H", "quadrupole_coupling_size_MHz": 0.193, "highest_NQR_line_MHz": 0.148}, "H4": {"Vzz_1e21_V_per_m2": 2.79, "asymmetry": 0.04, "isotope": "2H", "quadrupole_coupling_size_MHz": 0.193, "highest_NQR_line_MHz": 0.146}, "H5": {"Vzz_1e21_V_per_m2": 2.78, "asymmetry": 0.05, "isotope": "2H", "quadrupole_coupling_size_MHz": 0.192, "highest_NQR_line_MHz": 0.146}, "H6": {"Vzz_1e21_V_per_m2": 2.81, "asymmetry": 0.05, "isotope": "2H", "quadrupole_coupling_size_MHz": 0.194, "highest_NQR_line_MHz": 0.148}, "H7": {"Vzz_1e21_V_per_m2": 2.67, "asymmetry": 0.09, "isotope": "2H", "quadrupole_coupling_size_MHz": 0.185, "highest_NQR_line_MHz": 0.143}, "H8": {"Vzz_1e21_V_per_m2": 2.71, "asymmetry": 0.08, "isotope": "2H", "quadrupole_coupling_size_MHz": 0.187, "highest_NQR_line_MHz": 0.144}, "H9": {"Vzz_1e21_V_per_m2": 2.9, "asymmetry": 0.06, "isotope": "2H", "quadrupole_coupling_size_MHz": 0.201, "highest_NQR_line_MHz": 0.153}, "H10": {"Vzz_1e21_V_per_m2": 2.81, "asymmetry": 0.03, "isotope": "2H", "quadrupole_coupling_size_MHz": 0.194, "highest_NQR_line_MHz": 0.147}, "H11": {"Vzz_1e21_V_per_m2": 2.77, "asymmetry": 0.02, "isotope": "2H", "quadrupole_coupling_size_MHz": 0.192, "highest_NQR_line_MHz": 0.145}, "H12": {"Vzz_1e21_V_per_m2": 2.68, "asymmetry": 0.02, "isotope": "2H", "quadrupole_coupling_size_MHz": 0.185, "highest_NQR_line_MHz": 0.14}, "H13": {"Vzz_1e21_V_per_m2": 2.5, "asymmetry": 0.06, "isotope": "2H", "quadrupole_coupling_size_MHz": 0.173, "highest_NQR_line_MHz": 0.132}, "H14": {"Vzz_1e21_V_per_m2": 2.79, "asymmetry": 0.03, "isotope": "2H", "quadrupole_coupling_size_MHz": 0.193, "highest_NQR_line_MHz": 0.146}, "O1": {"Vzz_1e21_V_per_m2": -19.0, "asymmetry": 0.93, "isotope": "17O", "quadrupole_coupling_size_MHz": 11.7, "highest_NQR_line_MHz": 3.14}, "O2": {"Vzz_1e21_V_per_m2": 15.4, "asymmetry": 0.12, "isotope": "17O", "quadrupole_coupling_size_MHz": 9.55, "highest_NQR_line_MHz": 2.86}, "O3": {"Vzz_1e21_V_per_m2": -14.1, "asymmetry": 0.1, "isotope": "17O", "quadrupole_coupling_size_MHz": 8.75, "highest_NQR_line_MHz": 2.62}, "O4": {"Vzz_1e21_V_per_m2": 16.6, "asymmetry": 0.7, "isotope": "17O", "quadrupole_coupling_size_MHz": 10.3, "highest_NQR_line_MHz": 2.86}, "Br1": {"Vzz_1e21_V_per_m2": 77.2, "asymmetry": 0.11, "Vzz_axis": "towards a neighbouring C", "isotope": "79Br", "quadrupole_coupling_size_MHz": 576, "highest_NQR_line_MHz": 289}, "Br2": {"Vzz_1e21_V_per_m2": 71.5, "asymmetry": 0.07, "Vzz_axis": "towards a neighbouring C", "isotope": "79Br", "quadrupole_coupling_size_MHz": 533, "highest_NQR_line_MHz": 267}}}, "ground_state": {"method": "r²SCAN+rVV10", "program": "dft", "energy_above_hull_meV_per_atom": 236, "magnetic_order": "none"}, "notes_on_the_results": {"notes": ["By Löwdin's projections, Br1's p orbital along the axis of Vzz holds 1.19 electrons, and the two across it 1.94 each on average; Br2's p orbital along the axis of Vzz holds 1.23 electrons, and the two across it 1.95 each on average. These counts move charge from anions to cations, so they compare only between sites with like neighbours, and to about 0.03 electron. In our tests such counts followed large changes of a gradient, but not always those of about 10%.", "Where the asymmetry is near 1, Vzz's sign and axis say little.", "The remaining notes are on the crystal's structure and ground state.", "Its volume ends 6% smaller than in the measured structure from which it began. The calculation leaves out thermal and zero-point expansion."]}, "run_times": {"this_property": ["r²SCAN+rVV10 single point with electric field gradients (70 atoms, 64 k-points): 24 s on 16 vCPUs (AMD EPYC).", "r²SCAN+rVV10 single point (70 atoms, 64 k-points): 54 s on 16 vCPUs (AMD EPYC).", "Together these used 21 vCPU-minutes."]}}